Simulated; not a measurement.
{"formula": "Ge7F16", "space_group": "Cc", "property": "surface energy and band edges", "of": {"face": "(2 0 1)", "terminations": ["GeF, with Ge at 0.42 Å, F at 0.55 Å, F (out of GeF2) at 1.28 Å, half a plane of F at 1.38 Å, Ge at 1.70 Å, F at 1.94 Å, F at 2.36 Å and F at 3.14 Å beneath it as cut", "Ge, with F at 0.12 Å, F at 0.23 Å, F at 0.40 Å, Ge at 0.53 Å, F at 1.11 Å, half a plane of F at 1.28 Å, GeF (out of GeF2) at 1.47 Å, GeF at 1.89 Å, F at 2.46 Å, F at 2.58 Å and F at 2.86 Å beneath it as cut"]}, "method": {"name": "r²SCAN+rVV10 on a slab", "program": "dft"}, "notes": ["The cut isn't flat, but goes round some atoms.", "The cut breaks 2.0 Ge–F (2.03 to 2.23 Å) bonds per nm², besides 3.0 Ge–F (2.46 to 2.62 Å) contacts, for the two new faces together.", "The slab's two sides differ, so its energy and stress are their means, and any pair of numbers is in the order of the terminations.", "The slab is bare and stoichiometric. A learned potential (PET-OMat) chose its cut and starting positions, from which r²SCAN+rVV10 relaxed it, with its middle held.", "The remaining notes are on the crystal's structure and ground state.", "The gap of a halide in r²SCAN+rVV10 is typically 25 to 35% too narrow, by our tests."], "caution": "Some of these results are doubtful; see the notes after them.", "structure": {"cell": {"a": 17.753, "b": 7.405, "c": 10.041, "beta": 89.93}, "sites": [["Ge", "4a", 0, 0.0583, 0], ["Ge", "4a", 0.0712, 0.4144, 0.6649], ["Ge", "4a", 0.1373, 0.1462, 0.2889], ["Ge", "4a", 0.2181, 0.3239, 0.95], ["Ge", "4a", 0.282, 0.1679, 0.5973], ["Ge", "4a", 0.3529, 0.3911, 0.2349], ["Ge", "4a", 0.4257, 0.0692, 0.8897], ["F", "4a", 0.0624, 0.1428, 0.4365], ["F", "4a", 0.069, 0.3287, 0.2165], ["F", "4a", 0.0784, 0.0234, 0.7126], ["F", "4a", 0.138, 0.4568, 0.9039], ["F", "4a", 0.1598, 0.143, 0.0077], ["F", "4a", 0.2186, 0.4269, 0.1117], ["F", "4a", 0.2189, 0.2257, 0.7831], ["F", "4a", 0.2802, 0.4941, 0.3898], ["F", "4a", 0.3004, 0.1954, 0.9901], ["F", "4a", 0.338, 0.023, 0.7026], ["F", "4a", 0.3481, 0.3659, 0.6574], ["F", "4a", 0.3734, 0.136, 0.4486], ["F", "4a", 0.4312, 0.4956, 0.3457], ["F", "4a", 0.4464, 0.3779, 0.0875], ["F", "4a", 0.4896, 0.1147, 0.292], ["F", "4a", 0.4931, 0.0079, 0.0452]], "relaxed_in": "r²SCAN+rVV10", "starting_structure": "a calculated one from the Materials Project", "slab": {"atoms": 138, "thickness_A": 20.0, "surface_cell": {"a": 7.4, "b": 13.9, "gamma": 105.5}}}, "values": {"mean_surface_energy_J_per_m2": null, "ionisation_energy_eV": null, "electron_affinity_eV": null}, "ground_state": {"method": "r²SCAN+rVV10", "program": "dft", "energy_above_hull_meV_per_atom": 9, "magnetic_order": "none"}, "notes_on_the_results": {"notes": ["More than 3.5 Å below the face, neighbouring atoms move 0.5 Å against each other as the slab relaxes, so it may no longer be a piece of this crystal. So its figures are unreliable, and none is given as a value."], "on_the_method": {"known_error": "None applies, since it gives no value."}}, "run_times": {"this_property": ["The learned potential PET-OMat, first guess at the structure, which DFT may not use (46 atoms): 18 s on 4 vCPUs (AMD EPYC).", "The learned potential PET-OMat, screening and relaxations of candidate slabs, 6 runs: from 2.1 min (at most 128 atoms, 1 face) to 11 min (at most 200 atoms, 8 faces) on 16 vCPUs, summing to 33 min.", "r²SCAN+rVV10 single point, 31 runs: from 13 s (46 atoms, 3×3×3 k-mesh) to 22 min (138 atoms, 48 k-points, cell with vacuum) on 16 vCPUs, summing to 2.3 h.", "r²SCAN+rVV10 relaxation in a fixed cell, 2 runs (6 k-points, cell with vacuum): 3.0 min (92 atoms, 12 steps) and 9.7 min (138 atoms, 20 steps) on 16 vCPUs (AMD EPYC).", "r²SCAN+rVV10 single point with band energies, 2 runs: 10 s (46 atoms, 12 k-points, bands at 1 k-point) and 5.4 min (138 atoms, 6 k-points, bands at 17 k-points, cell with vacuum) on 16 vCPUs (AMD EPYC).", "HSE06 single point with band energies (46 atoms, 12 k-points, bands at 1 k-point): 43 s on 32 vCPUs (AMD EPYC).", "Together these used 51 vCPU-hours.", "These runs were for 11 cuts of its faces together."]}}